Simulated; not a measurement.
{"formula": "Al2GeO4", "space_group": "Ama2", "property": "relaxed structure and formation energy", "method": {"name": "r²SCAN", "program": "dft", "known_error": "On oxides and halides in our tests, it missed measured formation enthalpies by 0.07 eV per atom and volumes by 1% on average. Its competing phases and elements may have used any of our builds. Put on one zero, their energies agreed within 0.13 meV per atom in nine of ten, but about one magnetic run in fifty ended in another state."}, "notes": ["A learned potential took the relaxation's first steps, and DFT finished it. No distortion of lower symmetry was looked for, except any that an order of spins or orbitals brings, so the crystal may be unstable against one.", "The hull is built from a list of measured and predicted phases of these elements, in the same method. Most of those were relaxed by a learned potential and then loosely by DFT, which in a few left the potential's cell as it was.", "A label such as O1 counts that element's sites, in the structure's order.", "The formation energy is relative to fcc Al, diamond Ge and O₂ molecules.", "Our list of phases has no other structure of this formula, so none was compared.", "The gap in r²SCAN is typically 20 to 30% too narrow, by our tests."], "structure": {"cell": {"a": 8.102, "b": 9.571, "c": 4.963}, "sites": [["Al", "8c", 0.0522, 0.1677, 0], ["Ge", "4b", 0.25, 0.0825, 0.4914], ["O", "4a", 0, 0, 0.0708], ["O", "4b", 0.25, 0.1882, 0.1622], ["O", "8c", 0.0763, 0.2042, 0.6511]], "relaxed_in": "r²SCAN", "before_relaxation": {"source": "a guess, made by putting other elements into another crystal's structure, and relaxing or resizing it with learned potentials", "space_group": "Ama2", "cell": {"a": 8.122, "b": 9.614, "c": 4.959}, "sites": [["Al", "8c", 0.0523, 0.1672, 0], ["Ge", "4b", 0.25, 0.0853, 0.4929], ["O", "4a", 0, 0, 0.0687], ["O", "4b", 0.25, 0.1882, 0.162], ["O", "8c", 0.0766, 0.2053, 0.6511]]}}, "values": {"formation_energy_eV_per_atom": -2.62, "energy_above_hull_meV_per_atom": 139, "cohesive_energy_eV_per_atom": 5.82, "band_gap_eV": 4.59, "gap_is_direct": false, "least_direct_gap_eV": 4.69, "density_g_per_cm3": 3.29, "volume_Å3_per_atom": 13.75, "magnetic_order": "none", "dimensions_of_bonding": 3, "is_polar": true, "nearest_neighbours_Å": {"Al–O": 1.7, "Ge–O": 1.92}, "neighbours": {"Al": "4 O (1 at 1.70, 2 at 1.78 and 1 at 1.80 Å) [AlO₄ tetrahedron, angles 103 to 115°]", "Ge": "3 O (1 at 1.92 and 2 at 1.99 Å) [GeO₃ trigonal pyramid]", "O1": "2 Al at 1.70 Å (156° apart)", "O2": "2 Al at 1.80 Å and 1 Ge at 1.92 Å", "O3": "2 Al at 1.78 Å (119° apart) and 1 Ge at 1.99 Å"}, "shortest_distances_of_other_pairs_Å": {"Al–Ge": 3.03, "Al–Al": 3.06}, "lowest_mixture_of_other_formulas": [{"formula": "Al2GeO5", "space_group": "P-1", "share_of_atoms": 0.571, "formation_energy_eV_per_atom": -2.762, "structure_is_by_analogy": true}, {"formula": "Al2O3", "space_group": "R-3c", "share_of_atoms": 0.357, "formation_energy_eV_per_atom": -3.308, "structure_is_from": "the Materials Project"}, {"formula": "Ge", "share_of_atoms": 0.071}], "energy_above_that_mixture_meV_per_atom": 139}, "notes_on_the_results": {"notes": ["Through its 4 O, Al shares corners with 4 Al (Al–O–Al 119 to 156°) and 3 Ge. Through its 3 O, Ge shares corners with 6 Al.", "The relaxed crystal is itself among the listed phases, one built by analogy.", "No moments survive from a start with parallel spins.", "The band gap is indirect, from the zone-boundary point k = (0, 0.5, 0.5) to Γ. The least direct gap lies at the zone-boundary point k = (0, 0.5, 0.5). Here k is in the reciprocal axes of the conventional cell."]}, "run_times": {"relaxation_and_ground_state": ["The learned potential PET-MAD, first guess at the structure, which DFT may not use (14 atoms): 13 s on 4 vCPUs (Intel Xeon).", "r²SCAN single point, 2 runs (14 atoms): 15 s (48 k-points, spin-polarised) and 16 s (240 k-points) on 4 vCPUs (AMD EPYC).", "r²SCAN relaxation (14 atoms, 48 k-points, 6 steps): 19 s on 4 vCPUs (AMD EPYC).", "r²SCAN single point with band energies, 2 runs (14 atoms, 48 k-points): 7 s (bands at 25 k-points) and 21 s (bands at 77 k-points) on 4 vCPUs (AMD EPYC).", "Together these used 6.1 vCPU-minutes."]}}